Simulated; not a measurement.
{"series": "Capture at the levels of C_O–Zr_Al in α-Al₂O₃", "what_changes": "the charge", "about": "These values are gathered from the members' own records, and the series may have further members that aren't given here. A pair of members is compared in the methods that have both. The methods disagree on it if two put it in opposite orders, each by more than any stated margin, and it's otherwise too close to tell if one is within that margin. Signs are counted likewise. A percentage is null where the mean size is within the margin. Agreement between methods doesn't show that they're right.", "quantities": [{"quantity": "the level above the valence band, in eV", "methods_and_checks": ["DFT, in supercells of 120 to 224 sites, with the screened hybrid HSE06, r²SCAN with 1/ε∞ of exact exchange (DD-r²SCAN), the middle-range hybrid HISS and plain r²SCAN. Each has its own band edges and its own curves, along the line between the two charges' minima. A small v is a vacancy. HSE06's levels passed their lab check, missing 55 measured ones, mostly in Si, Ge and GaN, by 0.13 eV on average (10% of the gap), while HISS's and r²SCAN's failed it. HSE06's differences within a host missed by 0.14 eV, nearly their own mean size, its only three in oxides were about 0.4 eV too shallow, and no gate oxide or silicon nitride was checked."], "members": [{"member": "(+2/+1)", "note": "Its own record has further notes. The search for starts, in HSE06 or r²SCAN, met a state well under its own lowest C_O–Zr_Al(+2), at this charge or another, in which the host had rearranged further or another defect had formed. That state wasn't taken as a start.", "HSE06": 2.49, "DD-r²SCAN": 3.64, "HISS": 3.17, "r²SCAN": 1.75}, {"member": "(+1/0)", "note": "Its own record has further notes.", "HSE06": 2.94, "DD-r²SCAN": 3.77, "HISS": 3.47, "r²SCAN": 1.99}, {"member": "(0/-1)", "HSE06": 4.53, "DD-r²SCAN": 5.72, "HISS": 5.26, "r²SCAN": 3.82}], "agreement": {"margin": 0.03, "all methods": {"on_each_member's_sign": {"agree": 3, "disagree": 0}, "on_each_pair's_order": {"agree": 3, "disagree": 0}}, "DD-r²SCAN against HSE06": {"on_each_member's_sign": {"agree": 3, "disagree": 0}, "on_each_pair's_order": {"agree": 3, "disagree": 0}, "mean_difference": 1.06, "mean_absolute_difference_as_percent_of_the_mean_size": 31.8, "mean_absolute_difference_in_changes_between_members_as_percent_of_their_mean_size": 17.6}, "HISS against HSE06": {"on_each_member's_sign": {"agree": 3, "disagree": 0}, "on_each_pair's_order": {"agree": 3, "disagree": 0}, "mean_difference": 0.647, "mean_absolute_difference_as_percent_of_the_mean_size": 19.5, "mean_absolute_difference_in_changes_between_members_as_percent_of_their_mean_size": 9.8}, "r²SCAN against HSE06": {"on_each_member's_sign": {"agree": 3, "disagree": 0}, "on_each_pair's_order": {"agree": 3, "disagree": 0}, "mean_difference": -0.8, "mean_absolute_difference_as_percent_of_the_mean_size": 24.1, "mean_absolute_difference_in_changes_between_members_as_percent_of_their_mean_size": 11.8}}}, {"quantity": "the mean of the two charges' relaxation energies, in eV", "methods_and_checks": ["DFT, in supercells of 120 to 224 sites, with the screened hybrid HSE06, r²SCAN with 1/ε∞ of exact exchange (DD-r²SCAN), the middle-range hybrid HISS and plain r²SCAN. Each has its own band edges and its own curves, along the line between the two charges' minima. A small v is a vacancy. These missed their lab check: 20 in HSE06, mostly in GaN, were too large by 0.17 eV on average (53% of their mean), as an offset and not a factor, though changes within a host were good to 28%."], "members": [{"member": "(+2/+1)", "note": "Its own record has further notes.", "HSE06": 1.39, "DD-r²SCAN": 1.49, "HISS": 1.49, "r²SCAN": 1.35}, {"member": "(+1/0)", "note": "Its own record has further notes.", "HSE06": 2.75, "DD-r²SCAN": 2.91, "HISS": 2.94, "r²SCAN": 2.52}, {"member": "(0/-1)", "HSE06": 1.14, "DD-r²SCAN": 1.2, "HISS": 1.21, "r²SCAN": 1.12}], "agreement": {"margin": 0.03, "all methods": {"on_each_member's_sign": {"agree": 3, "disagree": 0}, "on_each_pair's_order": {"agree": 3, "disagree": 0}}, "DD-r²SCAN against HSE06": {"on_each_member's_sign": {"agree": 3, "disagree": 0}, "on_each_pair's_order": {"agree": 3, "disagree": 0}, "mean_difference": 0.107, "mean_absolute_difference_as_percent_of_the_mean_size": 6.1, "mean_absolute_difference_in_changes_between_members_as_percent_of_their_mean_size": 6.2}, "HISS against HSE06": {"on_each_member's_sign": {"agree": 3, "disagree": 0}, "on_each_pair's_order": {"agree": 3, "disagree": 0}, "mean_difference": 0.12, "mean_absolute_difference_as_percent_of_the_mean_size": 6.8, "mean_absolute_difference_in_changes_between_members_as_percent_of_their_mean_size": 7.5}, "r²SCAN against HSE06": {"on_each_member's_sign": {"agree": 3, "disagree": 0}, "on_each_pair's_order": {"agree": 3, "disagree": 0}, "mean_difference": -0.0967, "mean_absolute_difference_as_percent_of_the_mean_size": 5.5, "mean_absolute_difference_in_changes_between_members_as_percent_of_their_mean_size": 13.0}}}, {"quantity": "the classical barrier to capturing an electron, in eV, where the level is in the gap and the curves give one under 2.5", "methods_and_checks": ["DFT, in supercells of 120 to 224 sites, with the screened hybrid HSE06, r²SCAN with 1/ε∞ of exact exchange (DD-r²SCAN), the middle-range hybrid HISS and plain r²SCAN. Each has its own band edges and its own curves, along the line between the two charges' minima. A small v is a vacancy. These missed their lab check: half of 16 in HSE06 were 0.12 to 2.3 eV where the measured activation energy is under 0.09, so a high one doesn't show that the real capture is slow."], "members": [{"member": "(+2/+1)", "note": "Its own record has further notes. HSE06's is over 2.5."}, {"member": "(+1/0)", "note": "Its own record has further notes. In HSE06 the carrier moves to other atoms on the way to the conduction band, and the curves follow it."}, {"member": "(0/-1)"}]}, {"quantity": "the classical barrier to capturing a hole, in eV, where the level is in the gap and the curves give one under 2.5", "methods_and_checks": ["DFT, in supercells of 120 to 224 sites, with the screened hybrid HSE06, r²SCAN with 1/ε∞ of exact exchange (DD-r²SCAN), the middle-range hybrid HISS and plain r²SCAN. Each has its own band edges and its own curves, along the line between the two charges' minima. A small v is a vacancy. These missed their lab check: half of 16 in HSE06 were 0.12 to 2.3 eV where the measured activation energy is under 0.09, so a high one doesn't show that the real capture is slow."], "members": [{"member": "(+2/+1)", "note": "Its own record has further notes.", "r²SCAN": 0.04}, {"member": "(+1/0)", "note": "Its own record has further notes. HSE06's is not found, as the level stops moving."}, {"member": "(0/-1)", "note": "HSE06's is over 2.5."}]}]}